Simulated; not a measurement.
{"formula": "K2SnTe3", "space_group": "Cmce", "property": "Mössbauer parameters", "of": {"nucleus": "119Sn"}, "method": {"name": "r²SCAN+rVV10", "program": "dft", "known_error": "In our tests its isomer shifts missed 27 measured ones by 0.12 mm/s on average, and its splittings were typically a quarter off, and too large for tin(II)."}, "notes": ["The parameters are for atoms at rest. Velocities are for the γ ray of 23.87 keV. The splitting has the sign of eQVzz, for the excited level's tabulated quadrupole moment Q of −132 mb (Stone, IAEA, INDC(NDS)-0833, 2021).", "The isomer shift is against CaSnO₃ or SnO₂, from the density at the nucleus by a straight line that is fitted to the measured shifts of 27 sites. How well it ranks similar crystals hasn't been tested.", "Spin–orbit coupling is left out, which can move the gradients at and beside Sn and Te. In our tests it moved some heavy elements' by next to nothing, and Bi's in Bi₂Se₃ by over half.", "The remaining notes are on the crystal's structure and ground state.", "The gap in r²SCAN+rVV10 is typically 20 to 30% too narrow, by our tests.", "With spin–orbit coupling a gap in r²SCAN+rVV10 is usually too narrow, so it needn't be nearer the real one than the gap without."], "caution": "The crystal's structure or ground state is in some doubt; see the notes after the results.", "values": {"sites": {"Sn": {"isomer_shift_mm_per_s": 1.89, "quadrupole_splitting_mm_per_s": -0.68, "Vzz_1e21_V_per_m2": 8.0, "asymmetry": 0.37, "Vzz_axis": "at 90° to its shortest bond (to Te)"}}}, "structure": {"cell": {"a": 23.043, "b": 8.608, "c": 8.645}, "sites": [["K", "8d", 0.0775, 0, 0], ["K", "8d", 0.2338, 0, 0], ["Sn", "8d", 0.415, 0, 0], ["Te", "8f", 0, 0.1689, 0.3308], ["Te", "16g", 0.1506, 0.1877, 0.6875]], "relaxed_in": "r²SCAN+rVV10", "starting_structure": "a measured one from the Crystallography Open Database"}, "ground_state": {"method": "r²SCAN+rVV10", "program": "dft", "energy_above_hull_meV_per_atom": 0, "magnetic_order": "none"}, "notes_on_the_results": {"notes": ["By Löwdin's projections, Sn's valence shell holds 1.40 s and 2.27 p electrons, of which the p orbital along the axis of Vzz holds 0.73 electrons, and the two across it 0.77 each on average. These counts move charge from anions to cations, so they compare only between sites with like neighbours, and to about 0.03 electron. In our tests an imbalance of under 0.2 electron followed the gradient poorly. In a few test crystals an s electron was worth about +3.6 mm/s of shift, and a p electron −0.4.", "The remaining notes are on the crystal's structure and ground state.", "An estimate puts this formula's other structure higher. It rests on a stored DFT result in the DFT code's r²SCAN, shifted by a fit to the scale of the DFT code's r²SCAN+rVV10. Only the shift depends on a structure that a learned potential relaxed.", "The ground state's band edges weren't searched for again with spin–orbit coupling, so its gap with that may be too wide."]}, "run_times": {"this_property": ["r²SCAN+rVV10 single point with electric field gradients (24 atoms, 75 k-points): 29 s on 16 vCPUs (AMD EPYC).", "r²SCAN+rVV10 single point (24 atoms, 75 k-points): 36 s on 16 vCPUs (AMD EPYC).", "Together these used 17 vCPU-minutes."]}}